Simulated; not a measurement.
{"formula": "Ba2Ga3Al5", "space_group": "Ibam", "property": "Bader charges", "method": {"name": "r²SCAN, with Bader's analysis of the density", "program": "our DFT code", "known_error": "In our tests on over 100 crystals, our DFT code's and VASP's mean charges of an element differed by 0.01 e in the median, and by about 0.3 e at most, in perchlorates, where our DFT code's match a calculation with all the electrons."}, "notes": ["Sites are numbered by element in the order of the structure's list, and are given only where an element's atoms differ by 0.05 e or more.", "A Bader charge is not an oxidation state: in a salt it's usually smaller, and in an alloy it also counts how the atoms share the space.", "Our own script averages the atoms' charges, and gives any maximum of the density on a bond between two like atoms of a non-metal or metalloid to those atoms.", "Electrons between the atoms, as in an electride, count as an atom's unless the density has a maximum there."], "values": {"mean_charges_e": {"Ba": 1.17, "Ga": -1.47, "Al": 0.41}, "charges_of_unlike_sites_e": {"Ga1": -1.06, "Ga2": -1.67, "Al1": 0.78, "Al2": 0.3, "Al3": 0.34}, "mean_basin_volumes_Å3": {"Ba": 26.2, "Ga": 28.6, "Al": 18.1}}, "structure": {"cell": {"a": 11.081, "b": 12.853, "c": 6.415}, "sites": [["Ba", "8j", 0.2422, 0.1248, 0], ["Ga", "4a", 0, 0, 0.25], ["Ga", "8j", 0.1353, 0.3798, 0], ["Al", "4b", 0.5, 0, 0.25], ["Al", "8g", 0, 0.2623, 0.25], ["Al", "8j", 0.1252, 0.8721, 0]], "relaxed_in": "r²SCAN", "starting_structure": "a calculated one from the Alexandria database"}, "ground_state": {"method": "r²SCAN", "program": "our DFT code", "energy_above_hull_meV_per_atom": 6, "magnetic_order": "none"}, "run_times": {"this_property": ["Our DFT code, r²SCAN single point with Bader charges (20 atoms, 256 k-points): 21 s on 16 vCPUs (AMD EPYC)."]}}